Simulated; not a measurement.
{"formula": "CaPtAs", "space_group": "I4_1md", "property": "Bader charges", "method": {"name": "r²SCAN, with Bader's analysis of the density", "program": "our DFT code", "known_error": "In our tests on over 100 crystals, our DFT code's and VASP's mean charges of an element differed by 0.01 e in the median, and by about 0.3 e at most, in perchlorates, where our DFT code's match a calculation with all the electrons."}, "notes": ["Sites are numbered by element in the order of the structure's list, and are given only where an element's atoms differ by 0.05 e or more.", "A Bader charge is not an oxidation state: in a salt it's usually smaller, and in an alloy it also counts how the atoms share the space.", "Our own script averages the atoms' charges, and gives any maximum of the density on a bond between two like atoms of a non-metal or metalloid to those atoms.", "Electrons between the atoms, as in an electride, count as an atom's unless the density has a maximum there.", "The values leave out spin–orbit coupling."], "values": {"mean_charges_e": {"Ca": 1.47, "Pt": -1.0, "As": -0.47}, "charges_of_unlike_sites_e": {"As1": -0.49, "As2": -0.44, "As3": -0.49}, "mean_basin_volumes_Å3": {"Ca": 13.6, "Pt": 27.2, "As": 23.5}}, "structure": {"cell": {"a": 4.193, "c": 43.923}, "sites": [["Ca", "4a", 0, 0, 0], ["Ca", "4a", 0, 0, 0.1663], ["Ca", "4a", 0, 0, 0.3328], ["Pt", "4a", 0, 0, 0.5276], ["Pt", "4a", 0, 0, 0.6936], ["Pt", "4a", 0, 0, 0.8613], ["As", "4a", 0, 0, 0.4721], ["As", "4a", 0, 0, 0.6385], ["As", "4a", 0, 0, 0.8057]], "relaxed_in": "r²SCAN", "starting_structure": "a calculated one from the Materials Project"}, "ground_state": {"method": "r²SCAN", "program": "our DFT code", "energy_above_hull_meV_per_atom": 7, "magnetic_order": "none"}, "notes_on_the_results": {"notes": ["The remaining notes are on the crystal's structure and ground state.", "The crystal lies 7 meV per atom above another structure of this formula, one from Alexandria in space group I4_1md too but with its atoms arranged differently."]}, "run_times": {"this_property": ["Our DFT code, r²SCAN single point with Bader charges (18 atoms, 288 k-points): 28 s on 16 vCPUs (AMD EPYC)."]}}